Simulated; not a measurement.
{"formula": "Cu3NiCl8", "space_group": "C2/m", "property": "refractive index and optical absorption", "method": {"name": "r²SCAN+U+rVV10 by independent particles, moved to HSE06's gap, without excitons, local fields, phonons or spin–orbit coupling", "program": "dft", "known_error": "We have no test on magnets, and in our tests on 54 other crystals with direct gaps over 1.2 eV, it missed the refractive index measured below the gap by 3% on average."}, "notes": ["HSE06 can hold up moments and open a false gap in a compound that is really a metal, as many with one d electron or a mixed valence are.", "The onsets share the error of HSE06's gap. In our tests on 44 magnetic insulators of 3d metals, HSE06 missed the measured gap, mostly an edge of absorption, by 0.7 eV on average, and was usually too wide.", "The remaining notes are on the crystal's structure and ground state.", "r²SCAN binds monovalent Cu in halides too weakly against divalent Cu and the metal, by 0.3 to 0.5 eV for each Cu atom in our tests against measurement. So it makes the real CuCl, CuBr and CuI unstable, and halides with less Cu too stable.", "r²SCAN+U+rVV10 can choose the wrong magnetic order, or give one to a crystal that really has none."], "caution": "Some of these results are doubtful; see the notes after them.", "values": {"refractive_index_at_long_wavelengths": 2.0, "electronic_permittivity": 4.02, "refractive_index_at_589_nm": 2.13, "refractive_index_at_589_nm_by_polarisation": {"nearly perpendicular to the bc plane": 1.92, "at 9° from c": 2.21, "along b": 2.24}, "birefringence_at_long_wavelengths": 0.268, "birefringence_at_589_nm": 0.317, "abbe_number": null, "onset_of_direct_absorption_at_1_per_μm_eV": 2.54, "onset_above_band_gap_eV": 0.36, "onset_of_direct_absorption_at_10_per_μm_eV": 3.1, "direct_absorption_at_589_nm_per_μm": 0, "efficiency_of_an_ideal_solar_cell_0.5_μm_thick_by_direct_absorption_percent": 9.7}, "structure": {"cell": {"a": 12.894, "b": 6.689, "c": 6.805, "beta": 123.08}, "sites": [["Cu", "2a", 0, 0, 0], ["Cu", "4e", 0.25, 0.25, 0], ["Ni", "2b", 0, 0.5, 0], ["Cl", "4i", 0.261, 0, 0.2376], ["Cl", "4i", 0.2669, 0, 0.7797], ["Cl", "8j", 0.0058, 0.2421, 0.2422]], "relaxed_in": "r²SCAN+U+rVV10 (U = 2.4 eV on Ni)", "starting_structure": "a calculated one from the Alexandria database"}, "ground_state": {"method": "r²SCAN+U+rVV10", "program": "dft", "energy_above_hull_meV_per_atom": 17, "magnetic_order": "antiferromagnetic"}, "notes_on_the_results": {"notes": ["Every transition is moved up by 1.69 eV, which makes the least direct gap 2.53 eV, as in HSE06. The band gap in HSE06 is 2.17 eV, and without phonons nothing is absorbed between the two.", "The transition across r²SCAN+U+rVV10's least direct gap is weak: its Kane energy 2|p|²/m is 0.01 eV, as a mean over polarisations. That is summed over the 2 transitions within about 0.03 eV of the lowest. No transition at that point up to 3.0 eV higher has a mean Kane energy of 1 eV.", "The polarisations' onsets lie close together: their spread, from where one reaches 1 per μm to where all do, is 0.04 eV.", "Up to 10 eV, the mean ε₂, smoothed by 0.1 eV, has peaks of 1.1 at 2.7 eV, 1.7 at 3.2 eV, 3.6 at 4.4 eV and 2.1 at 6.0 eV.", "The mean index rises by 0.3045 from 656 to 486 nm, for an Abbe number of 3.7, which doesn't count, since the crystal absorbs at or near those wavelengths.", "Sunlight (AM1.5G) offers 11.1 mA/cm² above the band gap of 2.17 eV, of which a film 500 nm thick on a mirror, with no reflection at its front, absorbs 5.7 by direct transitions. With only the radiative loss of a perfect absorber with that gap, a film's efficiency would be 9.7%. With so indirect a gap a real film also absorbs with a phonon's help, as silicon does, and could be far more efficient. That is as uncertain as the absorption near the edge.", "The shift exceeds the gap that it corrects, so the strength of the absorption near the edge is uncertain. Where that absorption is strong, the index is uncertain too, even at long wavelengths. In a magnet one shift for all transitions is crude, and those within an ion's own shell, which colour many such crystals, are missing. Local fields would lower the index and the absorption most for light polarised perpendicular to its layers. In our tests on four layered semiconductors, that index less the one within the layers was 0.2 to 0.6 too high, so a large birefringence may be half the real one, and a small one many times too small or of the wrong sign.", "The remaining notes are on the crystal's structure and ground state.", "The crystal has moments on Cu, which has no U, and in our tests on such compounds the gap in r²SCAN+U+rVV10 was typically a third of HSE06's."]}, "run_times": {"this_property": ["HSE06 single point with band energies (24 atoms, 15 k-points, bands at 7 k-points, spin-polarised): 94 s on 16 vCPUs (Intel Xeon).", "r²SCAN+U+rVV10 single point with independent-particle optics (24 atoms, 98 k-points, 235 bands, k·p interpolation between the k-points, spin-polarised): 2.5 min on 16 vCPUs (Intel Xeon).", "r²SCAN+U+rVV10 single point with independent-particle optics (24 atoms, 98 k-points, 1 k-point for the optics, 44 empty bands, spin-polarised): 90 s on 16 vCPUs (Intel Xeon).", "Together these used 88 vCPU-minutes."]}}